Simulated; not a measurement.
{"formula": "TaVRhPt", "space_group": "Pmmm", "property": "altermagnetism and spin splitting", "method": {"name": "r²SCAN", "program": "dft", "known_error": "Its classing of a given order agreed with a second analysis for all 137 antiferromagnets in our tests, so it is as sure as the calculated order and structure."}, "notes": ["The values leave out spin–orbit coupling.", "The remaining notes are on the crystal's structure and ground state.", "r²SCAN can give a metal moments that are too large, or that the real one lacks, and can choose the wrong order."], "values": {"is_altermagnet": false, "largest_spin_moment_within_a_sphere_μB": 1.4}, "structure": {"cell": {"a": 3.888, "b": 3.882, "c": 3.96}, "sites": [["Ta", "1a", 0, 0, 0], ["V", "1d", 0.5, 0, 0.5], ["Rh", "1f", 0.5, 0.5, 0], ["Pt", "1g", 0, 0.5, 0.5]], "relaxed_in": "r²SCAN", "starting_structure": "a calculated one from the Alexandria database"}, "ground_state": {"method": "r²SCAN", "program": "dft", "energy_above_hull_meV_per_atom": 10, "magnetic_order": "antiferromagnetic"}, "notes_on_the_results": {"notes": ["In the calculated order, spins are opposed in 1/4 of the V–V pairs at 3.88 Å and in all at 3.96 Å. The real crystal's pattern can be another.", "It isn't an altermagnet, since a translation takes one spin's atoms to the other's, which makes the two spins' bands the same at every k-point. None of the orders that were searched is one."]}}